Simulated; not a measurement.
{"formula": "C30H28N6NiO4S2", "space_group": "P-1", "property": "band gap", "method": {"name": "HSE06, without phonons or spin–orbit coupling, but for the values that name the coupling", "program": "dft", "known_error": ""}, "notes": ["If this gap lies between the filled and the empty d levels of Ni, HSE06 may overstate it, since in pyrite it sets such levels over 1 eV farther apart than GW does (Zhang and Jiang, 2021, Front. Chem. 9, 747972).", "Coordinates of k are in the reciprocal axes of the conventional cell."], "structure": {"cell": {"a": 6.749, "b": 7.454, "c": 14.082, "alpha": 99.85, "beta": 92.76, "gamma": 103.81}, "sites": [["N", "2i", 0.0435, 0.8466, 0.0907], ["N", "2i", 0.0591, 0.155, 0.8264], ["N", "2i", 0.3506, 0.0811, 0.7639], ["H", "2i", 0.0588, 0.4383, 0.7832], ["H", "2i", 0.0321, 0.12, 0.6487], ["H", "2i", 0.0655, 0.2181, 0.49], ["H", "2i", 0.115, 0.5186, 0.6289], ["H", "2i", 0.2008, 0.0812, 0.2656], ["H", "2i", 0.2349, 0.758, 0.6233], ["H", "2i", 0.2515, 0.7449, 0.016], ["H", "2i", 0.2714, 0.6705, 0.7307], ["H", "2i", 0.2842, 0.7084, 0.4723], ["H", "2i", 0.3186, 0.8146, 0.3168], ["H", "2i", 0.4056, 0.3089, 0.4291], ["H", "2i", 0.4711, 0.0292, 0.7803], ["H", "2i", 0.4701, 0.5909, 0.0579], ["H", "2i", 0.454, 0.6769, 0.8757], ["Ni", "1a", 0, 0, 0], ["C", "2i", 0.0717, 0.5088, 0.1965], ["C", "2i", 0.1181, 0.3632, 0.2348], ["C", "2i", 0.1634, 0.7325, 0.0778], ["C", "2i", 0.1627, 0.663, 0.6693], ["C", "2i", 0.181, 0.1566, 0.6219], ["C", "2i", 0.2015, 0.2135, 0.5329], ["C", "2i", 0.1976, 0.5904, 0.1302], ["C", "2i", 0.2182, 0.0846, 0.8332], ["C", "2i", 0.2882, 0.2946, 0.2075], ["C", "2i", 0.3549, 0.1457, 0.6763], ["C", "2i", 0.3705, 0.5242, 0.1067], ["C", "2i", 0.3922, 0.2628, 0.4979], ["C", "2i", 0.4165, 0.3785, 0.145], ["C", "2i", 0.4351, 0.7479, 0.4473], ["C", "2i", 0.4534, 0.8077, 0.3597], ["O", "2i", 0.0103, 0.2733, 0.2994], ["O", "2i", 0.3275, 0.1478, 0.2438], ["S", "2i", 0.2803, 0.9961, 0.9333]], "relaxed_in": "r²SCAN+rVV10", "starting_structure": "a measured one from the Crystallography Open Database"}, "values": {"band_gap_eV": 2.86, "gap_type": "indirect, but nearly direct", "valence_top_at": "zone-boundary point k = (0.5, 0, 0)", "conduction_bottom_at": "zone-boundary point k = (0, 0, 0.5)", "least_direct_gap_eV": 2.88, "least_direct_gap_at": "zone-boundary point k = (0, 0, 0.5)", "band_gap_with_spin_orbit_eV": 2.86}, "ground_state": {"method": "r²SCAN+rVV10", "program": "dft", "energy_above_hull_meV_per_atom": 245, "band_gap_eV": 1.62, "magnetic_order": "none"}, "notes_on_the_results": {"notes": ["Spin–orbit coupling doesn't change the gap in r²SCAN on this structure, and so is taken not to change HSE06's.", "The remaining notes are on the crystal's structure and ground state.", "Its volume ends 5% smaller than in the measured structure from which it began. The calculation leaves out thermal and zero-point expansion."]}, "run_times": {"this_property": ["HSE06 single point with band energies (71 atoms, 18 k-points, bands at 6 k-points): 1.7 min on 32 vCPUs (Intel Xeon).", "r²SCAN single point, 2 runs (71 atoms): 9 s (18 k-points) and 48 s (72 k-points) on 16 vCPUs.", "r²SCAN single point with band energies, 2 runs (71 atoms, 18 k-points): 29 s (bands at 21 k-points) and 45 s (bands at 71 k-points) on 16 vCPUs (Intel Xeon).", "r²SCAN+SOC single point with band energies (71 atoms, 18 k-points, with a search for the band edges over many further k-points): 56 s on 16 vCPUs (Intel Xeon).", "Together these used 1.7 vCPU-hours.", "Of these, the runs added for a study of the band edges with spin–orbit coupling (methods run: r²SCAN, r²SCAN+SOC) used 50 vCPU-minutes.", "A calculation may also rest on runs that weren't added for it."]}}